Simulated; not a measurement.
{"formula": "C14H18Cl2N2Pd", "space_group": "P-1", "property": "electric field gradients and quadrupole couplings", "method": {"name": "r²SCAN+rVV10", "program": "dft", "known_error": "In our tests on 74 crystals, 83 quadrupole couplings of various elements lay typically 10% from the measured ones, and within 25% four times in five, though small ones can be far off."}, "notes": ["The gradients are for atoms at rest. Vzz is the tensor's principal value of largest size. A coupling is the size of eQVzz/h, for the isotope's tabulated quadrupole moment Q (Stone, IAEA, INDC(NDS)-0833, 2021). A site's number counts its element's sites in the structure's order.", "Our tests had no ²H, and no ¹⁴N in a molecule. Where water or a CH₃, NH₃ or NH₄ group turns, a measured coupling is an average, and can be far smaller.", "The remaining notes are on the crystal's structure and ground state.", "In a crystal of molecules, the gap in r²SCAN+rVV10 was typically 35 to 45% narrower than by G₀W₀ in our tests."], "caution": "Some of these results are doubtful; see the notes after them.", "values": {"sites": {"N": {"Vzz_1e21_V_per_m2": -3.86, "asymmetry": 0.14, "isotope": "14N", "quadrupole_coupling_size_MHz": 1.91, "highest_NQR_line_MHz": 1.49}, "H1": {"Vzz_1e21_V_per_m2": 2.8, "asymmetry": 0.07, "isotope": "2H", "quadrupole_coupling_size_MHz": 0.193, "highest_NQR_line_MHz": 0.148}, "H2": {"Vzz_1e21_V_per_m2": 2.82, "asymmetry": 0.02, "isotope": "2H", "quadrupole_coupling_size_MHz": 0.195, "highest_NQR_line_MHz": 0.147}, "H3": {"Vzz_1e21_V_per_m2": 2.69, "asymmetry": 0.05, "isotope": "2H", "quadrupole_coupling_size_MHz": 0.186, "highest_NQR_line_MHz": 0.142}, "H4": {"Vzz_1e21_V_per_m2": 2.68, "asymmetry": 0.04, "isotope": "2H", "quadrupole_coupling_size_MHz": 0.185, "highest_NQR_line_MHz": 0.141}, "H5": {"Vzz_1e21_V_per_m2": 2.78, "asymmetry": 0.03, "isotope": "2H", "quadrupole_coupling_size_MHz": 0.192, "highest_NQR_line_MHz": 0.146}, "H6": {"Vzz_1e21_V_per_m2": 2.73, "asymmetry": 0.06, "isotope": "2H", "quadrupole_coupling_size_MHz": 0.188, "highest_NQR_line_MHz": 0.144}, "H7": {"Vzz_1e21_V_per_m2": 2.83, "asymmetry": 0.03, "isotope": "2H", "quadrupole_coupling_size_MHz": 0.196, "highest_NQR_line_MHz": 0.148}, "H8": {"Vzz_1e21_V_per_m2": 2.83, "asymmetry": 0.08, "isotope": "2H", "quadrupole_coupling_size_MHz": 0.195, "highest_NQR_line_MHz": 0.15}, "H9": {"Vzz_1e21_V_per_m2": 2.78, "asymmetry": 0.04, "isotope": "2H", "quadrupole_coupling_size_MHz": 0.192, "highest_NQR_line_MHz": 0.146}, "Pd": {"Vzz_1e21_V_per_m2": null}, "C1": {"Vzz_1e21_V_per_m2": 2.9, "asymmetry": 0.98}, "C2": {"Vzz_1e21_V_per_m2": 0.89, "asymmetry": 0.43}, "C3": {"Vzz_1e21_V_per_m2": 2.97, "asymmetry": 0.19}, "C4": {"Vzz_1e21_V_per_m2": 0.76, "asymmetry": 0.19}, "C5": {"Vzz_1e21_V_per_m2": -2.79, "asymmetry": 0.93}, "C6": {"Vzz_1e21_V_per_m2": 4.01, "asymmetry": 0.01}, "C7": {"Vzz_1e21_V_per_m2": 3.05, "asymmetry": 0.16}, "Cl": {"Vzz_1e21_V_per_m2": 18.4, "asymmetry": 0.16, "Vzz_axis": "towards a neighbouring Pd", "isotope": "35Cl", "quadrupole_coupling_size_MHz": 36.3, "highest_NQR_line_MHz": 18.2}}}, "structure": {"cell": {"a": 7.21, "b": 7.012, "c": 8.383, "alpha": 98.19, "beta": 114.31, "gamma": 104.06}, "sites": [["N", "2i", 0.1715, 0.1453, 0.8868], ["H", "2i", 0.1185, 0.3165, 0.5234], ["H", "2i", 0.204, 0.6314, 0.5042], ["H", "2i", 0.2021, 0.7868, 0.2521], ["H", "2i", 0.2352, 1.0243, 0.3792], ["H", "2i", 0.2335, 0.8682, 0.6348], ["H", "2i", 0.3093, 0.6803, 0.0229], ["H", "2i", 0.4406, 0.842, 0.5816], ["H", "2i", 0.4528, 0.1512, 0.0988], ["H", "2i", 0.4826, 0.5951, 0.3195], ["Pd", "1a", 0, 0, 0], ["C", "2i", 0.0743, 0.1923, 0.7291], ["C", "2i", 0.1657, 0.8593, 0.3552], ["C", "2i", 0.1978, 0.2843, 0.6523], ["C", "2i", 0.2659, 0.7967, 0.5291], ["C", "2i", 0.3865, 0.1906, 0.9714], ["C", "2i", 0.42, 0.3302, 0.7384], ["C", "2i", 0.4828, 0.7166, 0.0981], ["Cl", "2i", 0.0757, 0.312, 0.1919]], "relaxed_in": "r²SCAN+rVV10", "starting_structure": "a measured one from the Crystallography Open Database"}, "ground_state": {"method": "r²SCAN+rVV10", "program": "dft", "energy_above_hull_meV_per_atom": 161, "magnetic_order": "none"}, "notes_on_the_results": {"notes": ["In 10²¹ V/m², Vzz comes out as −10.5 (asymmetry 0.07) at Pd. That isn't given as a value, since it's what is left of large parts that cancel, on which our codes have disagreed.", "By Löwdin's projections, Cl's p orbital along the axis of Vzz holds 1.65 electrons, and the two across it 1.96 each on average. These counts move charge from anions to cations, so they compare only between sites with like neighbours, and to about 0.03 electron. In our tests such counts followed large changes of a gradient, but not always those of about 10%.", "Where the asymmetry is near 1, Vzz's sign and axis say little.", "The remaining notes are on the crystal's structure and ground state.", "Its volume ends 7% smaller and its cell's b ends 7% shorter than in the measured structure from which it began. The calculation leaves out thermal and zero-point expansion."]}, "run_times": {"this_property": ["r²SCAN+rVV10 single point with electric field gradients (37 atoms, 120 k-points): 20 s on 16 vCPUs (AMD EPYC).", "r²SCAN+rVV10 single point (37 atoms, 120 k-points): 14 s on 16 vCPUs (AMD EPYC).", "Together these used 9.1 vCPU-minutes."]}}